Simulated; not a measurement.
{"property": "XPS core-level shifts at a defect", "host": "rock-salt MgO", "formula": "MgO", "space_group": "Fm-3m", "defect": "Sn on a site of Mg", "symbol": "Sn_Mg(0)", "charge": 0, "series": ["Core-level shifts of Sn in rock-salt MgO", "Core-level shifts of the host's atoms around a guest on a site of Mg in rock-salt MgO"], "method": "Every value is calculated by DFT, and not measured, in the plane-wave PAW program VASP 6.6.1. The cell has 160 sites, on a lattice from r²SCAN in our DFT code, with one mean-value k-point, a cutoff of 410 eV and the PAW files Mg_GW, O and Sn_d. The start is the lowest state of this charge in an earlier search of many sites, shapes and spins, in r²SCAN and HSE06. Its relaxation is in the meta-GGA r²SCAN, as a closed shell. That state's bonds, charges and core levels are used to choose at most three atoms, within 5.5 Å of the defect. On that structure, r²SCAN, the screened hybrid HSE06 and the GGA PBEsol give each one's binding energy as the difference of two total energies (ΔSCF), without and with a whole core hole. Its electron leaves the cell, the valence electrons relax, and the atoms and the other core electrons are held. The hole has no spin, and there is no spin–orbit coupling. Such an energy holds a constant of the PAW file, so only its shift is given, from a reference in the same supercell. Our own code aligns each cell with the perfect one by its far atoms' core levels, and takes out the potential of a charged defect's images, as Kumagai and Oba's point charges (Phys. Rev. B 89, 195205) in the crystal's calculated static permittivity. Bader charges are from critic2, with the smooth valence density summed in the whole density's basins, so they can differ from all-electron ones. The warm-ups start from neutral atoms' density, which in a charged cell draws a harmless warning from VASP's mixer (BRMIX).", "definitions": "A positive shift is to a higher binding energy. It's that between two peaks of one sample, with one Fermi level, in the limit of few defects. A defect that moves the Fermi level also moves all the peaks together, which isn't counted. A charged defect's own potential is counted, with no screening by free carriers or by a nearby defect of the other sign. The initial-state part is from the Kohn–Sham core level in the ground state, and the screening part is the rest, which is negative where the electrons screen the hole better than at the reference. The final state is the one that an SCF with a closed shell reached, and there are no satellites, widths or intensities. Few atoms lie beside a dilute defect, so a shift doesn't show that its peak could be seen. A small v is a vacancy.", "lab_check": "This method missed its lab check, whose mark was a mean miss of 25%. On 36 shifts of a host's atom with one or two known bonds changed, r²SCAN's mean miss was 0.63 eV, or 56% of the measured shifts' mean size (59% in HSE06 and 52% in PBEsol). Of the 34 that were measured at 0.3 eV or more, it gave 33 the right sign and 1 almost no shift, but it gave the smaller shift of Si–H in silicon the wrong sign. All are lines of O, C, Si, Ge or As, so no metal's line was checked, and none was measured at a lone defect in a bulk crystal. They are of the same bond at a surface, at an interface or in a film, where its strain, screening and charge differ. Our shift was too large in 13 of the 14 where our defect was charged (mostly O–H), and too small in 15 of the 22 where it was neutral. On 6 shifts between two forms of a guest, mostly in heavily doped or implanted samples, r²SCAN's mean miss was 2.55 eV (89%), with every sign right. Most of that miss is from two shifts in SiO₂ between forms of opposite charge, which it made about 2.5 times too large.", "known_error": "In our tests in r²SCAN, a cell about twice as large moved 35 shifts at 16 charged defects by a mean 0.02 eV (1.5% of their mean size) and at most 0.08, and 12 shifts at 6 neutral ones by a mean 0.04 eV (6%) and at most 0.15, at a deep defect in silicon. A cutoff of 600 eV with harder PAW files for the light elements moved 20 shifts by a mean 0.01 eV (0.7%). Like atoms' core levels in the perfect cells differ by up to 0.04 eV, and mostly by under 0.01, so a shift of under 0.1 eV means little. Searching 47 defects again, with three times the random moves, found a state that was over 0.1 eV lower at 5 of their 154 stable charges (3%), all in oxides.", "notes": ["In our test on one pair of gas molecules, the frozen core of this PAW file for Mg made the Mg 2p shift 13% larger than all-electron ΔSCF's in PySCF."], "lines": [{"line": "Sn 3d", "atom": "Sn1", "which": "the defect's own Sn", "neighbours_in_r²SCAN": "6 O at 2.30 to 2.31 Å", "Bader_charge_in_r²SCAN_e": 1.33, "against": "the line of Sn_Mg(+2) in the same crystal", "shift_eV": {"r²SCAN": -2.76, "HSE06": -2.7, "PBEsol": -2.58}, "agreement_between_methods": "The three methods agree on the sign. They span 0.18 eV, or 7% of their mean size.", "parts_in_r²SCAN_eV": {"initial_state": -2.38, "screening": -0.38}, "alignment_and_images_included_in_r²SCAN_eV": -0.72, "reference_sites_in_r²SCAN": [{"neighbours": "6 O at 2.07 Å", "Bader_charge_e": 2.45}]}, {"line": "O 1s", "atom": "O7", "which": "the O whose bonds the defect changes most, or one of several such, which is on or near a site of its own, 2.3 Å from the nearest part of the defect", "neighbours_in_r²SCAN": "5 Mg at 1.97 to 2.15 Å and 1 Sn at 2.31 Å", "Bader_charge_in_r²SCAN_e": -1.61, "against": "the line of O in the perfect crystal", "note": "With the hole the far atoms feel only part of the charge that they do of a hole in the perfect crystal (75% in PBEsol). So some charge may have fallen towards that hole, or another final state may lie close by, and this shift is less sure.", "shift_eV": {"r²SCAN": -0.59, "HSE06": -0.56, "PBEsol": -0.51}, "agreement_between_methods": "The three methods agree on the sign. They span 0.08 eV, or 14% of their mean size.", "parts_in_r²SCAN_eV": {"initial_state": -0.01, "screening": -0.58}, "alignment_and_images_included_in_r²SCAN_eV": 0.14, "reference_sites_in_r²SCAN": [{"neighbours": "6 Mg at 2.10 Å", "Bader_charge_e": -1.67}]}, {"line": "Mg 2p", "atom": "Mg20", "which": "of the Mg at and around the defect, the one with the largest initial-state shift, which is on or near a site of its own, 4.3 Å from the nearest part of the defect", "neighbours_in_r²SCAN": "6 O at 1.97 to 2.12 Å", "Bader_charge_in_r²SCAN_e": 1.66, "against": "the line of Mg in the perfect crystal", "shift_eV": {"r²SCAN": -0.34, "HSE06": -0.35, "PBEsol": -0.31}, "agreement_between_methods": "The three methods agree on the sign. They span 0.04 eV, or 12% of their mean size.", "parts_in_r²SCAN_eV": {"initial_state": -0.24, "screening": -0.1}, "alignment_and_images_included_in_r²SCAN_eV": 0.14, "reference_sites_in_r²SCAN": [{"neighbours": "6 O at 2.10 Å", "Bader_charge_e": 1.67}]}], "structure_in_r²SCAN": {"shape": "One Sn lies on a 6-fold site of Mg, with 6 O at 2.30 to 2.31 Å.", "largest_force_eV_per_Å": 0.03, "triplet_above_the_closed_shell_at_this_structure_and_k_point_eV": 2.98, "nearest_and_most_shifted_atoms": {"columns": "atom, x, y and z (Å from the defect's middle), Bader charge (e), and initial-state shift (eV; Mg 2p, O 1s and Sn 3d) from its own site in the perfect crystal, or for one of the defect's own atoms from its reference", "rows": ["Sn1 0.000 0.000 0.000 +1.33 -2.38", "O2 0.002 0.002 -2.298 -1.61 +0.00", "O3 2.299 0.002 0.002 -1.61 +0.01", "O4 0.000 2.300 0.000 -1.61 +0.01", "O5 -2.303 0.001 -0.001 -1.61 +0.00", "O6 -0.002 0.001 2.304 -1.61 -0.01", "O7 0.000 -2.305 0.001 -1.61 -0.01", "Mg8 2.140 0.001 -2.136 +1.67 +0.15", "Mg9 -2.139 0.001 -2.138 +1.67 +0.15", "Mg10 2.136 0.001 2.142 +1.67 +0.16", "Mg11 2.137 -2.140 0.003 +1.67 +0.15", "Mg12 0.000 -2.141 -2.137 +1.67 +0.15", "Mg13 -2.140 0.000 2.138 +1.67 +0.15", "Mg14 0.001 2.140 -2.138 +1.67 +0.15", "Mg15 -0.002 -2.139 2.140 +1.67 +0.15", "Mg16 -2.140 -2.139 0.001 +1.67 +0.15", "Mg17 0.004 0.000 -4.267 +1.66 -0.23", "Mg18 4.268 0.000 0.006 +1.66 -0.23", "Mg19 -0.001 4.270 0.001 +1.66 -0.22", "Mg20 -4.271 0.000 -0.002 +1.66 -0.24", "Mg21 -0.005 0.000 4.272 +1.66 -0.24", "Mg22 -0.001 -4.274 0.002 +1.66 -0.23"]}, "references": {"Sn_Mg(+2)": "One Sn lies on a 6-fold site of Mg, with 6 O at 2.07 Å."}, "primitive_cell_Å": ["2.1019 -2.1019 0.0000", "-2.1019 0.0000 -2.1019", "2.1019 2.1019 0.0000"], "supercell_matrix": [[1, 4, 5], [-1, -2, 3], [3, -2, -1]], "nearest_image_Å": 12.6}, "run_times": ["r²SCAN relaxation in VASP, with core levels and a triplet's single point, 2 runs (160 atoms): 286 to 899 s each on 16 vCPUs (AMD EPYC, Intel Xeon).", "r²SCAN relaxation of the perfect cell in VASP, with core levels and Bader charges (160 atoms): 262 s on 16 vCPUs (AMD EPYC).", "r²SCAN single point in VASP, and its Bader charges in critic2, 3 runs (160 atoms): 129 to 300 s each on 16 vCPUs (AMD EPYC, Intel Xeon).", "r²SCAN single points without a core hole and with each, in VASP, from a semilocal warm-up, 4 runs (160 atoms): 244 to 502 s each on 16 vCPUs (AMD EPYC).", "HSE06 single point without a core hole, in VASP, from a semilocal warm-up, 3 runs (160 atoms): 462 to 747 s each on 16 vCPUs (AMD EPYC).", "HSE06 single point with a core hole, in VASP, from a semilocal warm-up, 6 runs (160 atoms): 481 to 730 s each on 16 vCPUs (AMD EPYC).", "PBEsol single points without a core hole and with each, in VASP, from a semilocal warm-up, 4 runs (160 atoms): 115 to 344 s each on 16 vCPUs (AMD EPYC).", "PBEsol single point without a core hole, in VASP, from a semilocal warm-up (160 atoms): 59 s on 16 vCPUs (AMD EPYC)."]}